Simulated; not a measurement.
{"formula": "La3Pt8In", "space_group": "R3m", "property": "relaxed structure and formation energy", "method": {"name": "r²SCAN", "program": "our DFT code", "known_error": "On alloys and other crystals with few anions or none in our tests, it missed measured formation enthalpies by 0.05 eV per atom and volumes by 1.5% on average. Its competing phases and elements may have used any of our builds. Put on one zero, their energies agreed within 0.13 meV per atom in nine of ten, but about one magnetic run in fifty ended in another state."}, "notes": ["A learned potential took the relaxation's first steps, and DFT finished it. No distortion of lower symmetry was looked for, except any that an order of spins or orbitals brings, so the crystal may be unstable against one.", "The values with spin–orbit coupling rest on a further run, with no atom moved. All the others leave it out. In our tests on six compounds, our DFT code and VASP differed by 0.01 eV per atom on average in the coupling's effect on the formation energy.", "The hull is built from a list of measured and predicted phases of these elements, in the same method. Most of those were relaxed by a learned potential and then loosely by DFT, which in a few left the potential's cell as it was.", "In our tests the cohesive energies of 22 transition metals missed by 0.4 eV per atom on average, and a compound carries its elements' errors in proportion.", "The states at the Fermi level are averaged over about 0.1 eV.", "A label such as La1 counts that element's sites, in the structure's order.", "The formation energy is relative to double hcp La, fcc Pt and tetragonal In.", "Our list of phases has no other structure of this formula, so none was compared."], "structure": {"cell": {"a": 5.508, "c": 26.821}, "sites": [["La", "3a", 0, 0, 0], ["La", "3a", 0, 0, 0.1283], ["La", "3a", 0, 0, 0.5136], ["Pt", "3a", 0, 0, 0.3164], ["Pt", "3a", 0, 0, 0.8169], ["Pt", "9b", 0.1661, 0.8339, 0.4006], ["Pt", "9b", 0.1678, 0.8322, 0.9002], ["In", "3a", 0, 0, 0.6399]], "relaxed_in": "r²SCAN", "before_relaxation": {"source": "a calculated one from the Alexandria database", "space_group": "R3m", "cell": {"a": 5.529, "c": 26.999}, "sites": [["La", "3a", 0, 0, 0], ["La", "3a", 0, 0, 0.1285], ["La", "3a", 0, 0, 0.5122], ["Pt", "3a", 0, 0, 0.3165], ["Pt", "3a", 0, 0, 0.8168], ["Pt", "9b", 0.1662, 0.8338, 0.4007], ["Pt", "9b", 0.1678, 0.8322, 0.8999], ["In", "3a", 0, 0, 0.6376]]}}, "values": {"formation_energy_eV_per_atom": -1.04, "energy_above_hull_meV_per_atom": 14, "cohesive_energy_eV_per_atom": 6.01, "band_gap_eV": 0.0, "states_at_fermi_level_per_eV_per_atom": 0.56, "unenhanced_sommerfeld_coefficient_mJ_per_K2_per_mol_of_atoms": 1.32, "density_g_per_cm3": 14.79, "volume_Å3_per_atom": 19.58, "magnetic_order": "none", "formation_energy_with_spin_orbit_eV_per_atom": -1.01, "band_gap_with_spin_orbit_eV": 0.0, "states_at_fermi_level_with_spin_orbit_per_eV_per_atom": 0.52, "dimensions_of_bonding": 3, "is_polar": true, "nearest_neighbours_Å": {"Pt–Pt": 2.73, "Pt–In": 2.98, "La–Pt": 3.1}, "neighbours": {"La1": "12 Pt (3 at 3.12, 3 at 3.21 and 6 at 3.29 Å), 3 In at 3.26 Å and 1 La at 3.44 Å", "La2": "12 Pt (6 at 3.20 and 6 at 3.23 Å) and 4 La (1 at 3.44 and 3 at 3.47 Å)", "La3": "12 Pt (6 at 3.10, 3 at 3.28 and 3 at 3.42 Å), 1 In at 3.39 Å and 3 La at 3.47 Å", "Pt1": "6 Pt (3 at 2.73 and 3 at 2.76 Å), 3 In at 3.19 Å and 3 La at 3.21 Å [icosahedron]", "Pt2": "6 Pt (3 at 2.74 and 3 at 2.75 Å) and 6 La (3 at 3.23 and 3 at 3.28 Å) [icosahedron]", "Pt3": "6 Pt (1 at 2.74, 2 at 2.75 and 3 at 2.76 Å), 1 In at 2.98 Å and 5 La (2 at 3.20, 2 at 3.29 and 1 at 3.42 Å) [icosahedron]", "Pt4": "6 Pt (3 at 2.73, 1 at 2.75 and 2 at 2.77 Å), 4 La (2 at 3.10, 1 at 3.12 and 1 at 3.23 Å) and 2 In at 3.38 Å [icosahedron]", "In": "12 Pt (3 at 2.98, 3 at 3.19 and 6 at 3.38 Å) and 4 La (3 at 3.26 and 1 at 3.39 Å)"}, "lowest_mixture_of_other_formulas": [{"formula": "La7Pt16", "space_group": "I-42m", "share_of_atoms": 0.767, "formation_energy_eV_per_atom": -1.148, "structure_is_by_analogy": true}, {"formula": "PtIn", "space_group": "P6_3/mmc", "share_of_atoms": 0.133, "formation_energy_eV_per_atom": -0.626, "structure_is_from": "OQMD"}, {"formula": "LaPt4In", "space_group": "F-43m", "share_of_atoms": 0.1, "formation_energy_eV_per_atom": -0.898, "structure_is_from": "the Materials Project"}], "energy_above_that_mixture_meV_per_atom": 14}, "notes_on_the_results": {"notes": ["The relaxed crystal is itself among the listed phases, one from Alexandria.", "No lower state came from starting with parallel spins."]}, "run_times": {"relaxation_and_ground_state": ["The learned potential PET-MAD, first guess at the structure, which DFT may not use (12 atoms): 12 s on 4 vCPUs (AMD EPYC).", "Our DFT code, r²SCAN single point, 5 runs (12 atoms): from 20 s (196 k-points, light settings) to 42 s (500 k-points) on 4 vCPUs (AMD EPYC), summing to 2.5 min.", "Our DFT code, r²SCAN relaxation (12 atoms, 196 k-points, 5 steps): 16 s on 16 vCPUs (AMD EPYC).", "Our DFT code, r²SCAN single point with band energies (12 atoms, 196 k-points, bands at 98 k-points): 15 s on 16 vCPUs (AMD EPYC).", "Our DFT code, r²SCAN single point with density of states (12 atoms, 108 k-points, 864-point k-mesh for the density of states): 16 s on 16 vCPUs (AMD EPYC).", "Our DFT code, r²SCAN+SOC single point with density of states (12 atoms, 108 k-points, 864-point k-mesh for the density of states): 50 s on 16 vCPUs (AMD EPYC).", "Together these used 37 vCPU-minutes."]}}